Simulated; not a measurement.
{"formula": "NaGaSiS4", "space_group": "Cmcm", "property": "Bader charges", "method": {"name": "r²SCAN, with Bader's analysis of the density", "program": "our DFT code", "known_error": "In our tests on over 100 crystals, our DFT code's and VASP's mean charges of an element differed by 0.01 e in the median, and by about 0.3 e at most, in perchlorates, where our DFT code's match a calculation with all the electrons."}, "notes": ["Sites are numbered by element in the order of the structure's list, and are given only where an element's atoms differ by 0.05 e or more.", "A Bader charge is not an oxidation state: in a salt it's usually smaller, and in an alloy it also counts how the atoms share the space.", "Our own script averages the atoms' charges, and gives any maximum of the density on a bond between two like atoms of a non-metal or metalloid to those atoms.", "The remaining notes are on the crystal's structure and ground state.", "The gap in r²SCAN is typically 20 to 30% too narrow, by our tests."], "structure": {"cell": {"a": 7.732, "b": 11.374, "c": 7.089}, "sites": [["Na", "4a", 0, 0, 0], ["Ga", "4c", 0, 0.3692, 0.25], ["Si", "4c", 0, 0.6325, 0.25], ["S", "8f", 0, 0.2523, 0.5124], ["S", "8g", 0.2112, 0.5111, 0.25]], "relaxed_in": "r²SCAN", "starting_structure": "a calculated one from the Alexandria database"}, "values": {"mean_charges_e": {"Na": 0.87, "Ga": 1.35, "Si": 2.71, "S": -1.23}, "charges_of_unlike_sites_e": {"S1": -1.2, "S2": -1.26}, "mean_basin_volumes_Å3": {"Na": 9.4, "Ga": 12.7, "Si": 5.8, "S": 32.0}}, "ground_state": {"method": "r²SCAN", "program": "our DFT code", "energy_above_hull_meV_per_atom": 40, "magnetic_order": "none"}, "run_times": {"this_property": ["Our DFT code, r²SCAN single point with Bader charges (14 atoms, 128 k-points): 42 s on 4 vCPUs (Intel Xeon)."]}}